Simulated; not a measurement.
{"formula": "Zr2TaRu", "space_group": "Imm2", "property": "orbital make-up of the electronic states", "method": {"name": "r²SCAN, with Löwdin's projections of the states", "program": "our DFT code", "known_error": "In our tests on 61 crystals, our DFT code and VASP agreed within 0.05 eV on a centre and 1 point on a share nine times in ten, but another choice of orbitals often changes a share by 10 to 60% of itself, and typically moves a centre by 0.1 eV, or by 0.3 for an early metal's d and 0.7 for a metal's p."}, "notes": ["Our DFT code projects the states on free atoms' orbitals, made orthogonal by Löwdin's method, and our own script averages over energy, so counts and shares are approximate.", "A shell's centre is the mean energy of the middle 80% of its filled states, over all its element's atoms, and its marks are the means around their 10% and 90% points. Its count includes its share of the bonds, so a formally empty shell has one too.", "Energies are from the Fermi level, and states are counted down to −12 eV, or −17 for Zr 4d and Ta 5d. A shell may have gaps between its marks, so its centre is a mean and needn't be a level. Weight in a distant band can pull a mark far out, and the centre too.", "Densities of states are of both spins, and are converged to about 5%, except beside narrow peaks and in dips. Those at the Fermi level are averaged over about 0.1 eV, so beside a steep edge they take in its tail.", "The rest of the states lies in shells that aren't named, such as most elements' outer s, or in no orbital, as between the atoms. Most metals' empty p shells aren't projected on, so their neighbours' counts and shares take in part of that weight.", "These states are calculated without spin–orbit coupling, which would split Ta 5d."], "values": {"filled_shells": {"Zr 4d": {"electrons_per_atom": 3.1, "centre_eV": -2.01, "lower_mark_eV": -3.9, "upper_mark_eV": -0.4}, "Ta 5d": {"electrons_per_atom": 4.0, "centre_eV": -1.94, "lower_mark_eV": -3.7, "upper_mark_eV": -0.4}, "Ru 4d": {"electrons_per_atom": 7.3, "centre_eV": -2.72, "lower_mark_eV": -3.9, "upper_mark_eV": -1.4}}, "states_at_the_fermi_level_per_eV_per_atom": 0.8, "mean_states_per_eV_per_atom_in_ranges_from_the_fermi_level": {"−1.5 to 0 eV": 0.92, "−0.3 to 0 eV": 0.92, "0 to 0.3 eV": 0.76, "0 to 1.5 eV": 0.91}, "shares_at_the_fermi_level_percent": {"Zr 4d": 45, "Ta 5d": 31, "Ru 4d": 9, "the rest": 14}, "states_at_the_fermi_level_per_eV_per_atom_of_its_element": {"Zr 4d": 0.72, "Ta 5d": 1.01, "Ru 4d": 0.3}}, "structure": {"cell": {"a": 3.263, "b": 4.759, "c": 9.668}, "sites": [["Zr", "2a", 0, 0, 0], ["Zr", "2b", 0, 0.5, 0.231], ["Ta", "2a", 0, 0, 0.4628], ["Ru", "2b", 0, 0.5, 0.7399]], "relaxed_in": "r²SCAN", "starting_structure": "a calculated one from the Alexandria database"}, "ground_state": {"method": "r²SCAN", "program": "our DFT code", "energy_above_hull_meV_per_atom": 114, "magnetic_order": "none"}, "notes_on_the_results": {"notes": ["Within 1.5 eV of the Fermi level the density of states, per eV and atom and averaged over about 0.1 eV, is highest (1.45) at +1.15 eV. Within 1.5 eV of the Fermi level it is lowest (0.57) at +0.55 eV."]}, "run_times": {"this_property": ["Our DFT code, r²SCAN single point with density of states (4 atoms, 11×11×11 k-mesh, 21×21×21 k-mesh for the density of states): 39 s on 16 vCPUs (Intel Xeon)."]}}